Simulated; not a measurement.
{"formula": "TiOSCl6", "space_group": "P-1", "property": "orbital make-up of the electronic states", "method": {"name": "r²SCAN+U+rVV10 (U = 1.4 eV on Ti), with Löwdin's projections of the states", "program": "our DFT code", "known_error": "In our tests on eleven compounds of Cr to Ni, VASP's U, which acts on other orbitals than our DFT code's, gave the d states 1 to 9 points more of the valence edge, in one made the lowest empty state another band's, and moved the d states' centre up by up to 0.4 eV and the anion's p down by up to 0.6 in the five where those were compared, while another choice of orbitals often changes a share by 10 to 60% of itself."}, "notes": ["Our DFT code projects the states on free atoms' orbitals, made orthogonal by Löwdin's method, and our own script averages over energy, so counts and shares are approximate.", "A shell's centre is the mean energy of the middle 80% of its filled states, over all its element's atoms, and its marks are the means around their 10% and 90% points. Its count includes its share of the bonds, so a formally empty shell has one too.", "What a shell has below the lowest energy that is counted, as in the 2s bands of N, O and F, is left out, so its count can be short.", "Energies are from the valence-band top, and states are counted down to −12 eV. A shell may have gaps between its marks, so its centre is a mean and needn't be a level. Weight in a distant band can pull a mark far out, and the centre too.", "The U lowers the filled states of the shell that it acts on and raises the empty ones, so these figures depend on its size.", "The shares of the highest filled and the lowest empty state are means over any states that are degenerate with them. Those within 0.3 eV can differ, since a flatter band nearby can outweigh that state.", "The rest of the states lies in shells that aren't named, such as most elements' outer s, or in no orbital, as between the atoms. Most metals' empty p shells aren't projected on, so their neighbours' counts and shares take in part of that weight.", "The remaining notes are on the crystal's structure and ground state.", "In our tests on five chlorides and bromides, the gap in r²SCAN with a U was up to 1.5 eV too narrow."], "values": {"filled_shells": {"Ti 3d": {"electrons_per_atom": 2.2, "centre_eV": -2.26, "lower_mark_eV": -3.5, "upper_mark_eV": -1.1}, "O 2p": {"electrons_per_atom": 4.7, "centre_eV": -4.25, "lower_mark_eV": -7.5, "upper_mark_eV": -1.2}, "S 3p": {"electrons_per_atom": 2.4, "centre_eV": -5.52, "lower_mark_eV": -6.8, "upper_mark_eV": -1.5}, "Cl 3p": {"electrons_per_atom": 5.3, "centre_eV": -1.73, "lower_mark_eV": -3.7, "upper_mark_eV": -0.4}}, "shares_within_0.3_eV_of_the_valence_band_top_percent": {"Cl 3p": 94, "O 2p": 2, "S 3p": 1, "Ti 3d": 1, "the rest": 1}, "shares_within_0.3_eV_of_the_conduction_band_bottom_percent": {"Ti 3d": 78, "Cl 3p": 18, "S 3p": 2, "the rest": 2}, "shares_of_the_highest_filled_state_percent": {"Cl 3p": 99, "Ti 3d": 1}, "shares_of_the_lowest_empty_state_percent": {"Ti 3d": 74, "Cl 3p": 18, "S 3p": 5, "the rest": 4}}, "structure": {"cell": {"a": 6.138, "b": 7.607, "c": 10.724, "alpha": 107.25, "beta": 91.94, "gamma": 112.27}, "sites": [["Ti", "2i", 0.0733, 0.2366, 0.1461], ["O", "2i", 0.3047, 0.1033, 0.2109], ["S", "2i", 0.3616, 0.0125, 0.3033], ["Cl", "2i", 0.0409, 0.7266, 0.6551], ["Cl", "2i", 0.0457, 0.8117, 0.329], ["Cl", "2i", 0.1794, 0.6757, 0.9426], ["Cl", "2i", 0.2084, 0.119, 0.9352], ["Cl", "2i", 0.4039, 0.5217, 0.198], ["Cl", "2i", 0.4536, 0.2275, 0.4902]], "relaxed_in": "r²SCAN+U+rVV10 (U = 1.4 eV on Ti)", "starting_structure": "a measured one from the Crystallography Open Database"}, "ground_state": {"method": "r²SCAN+U+rVV10", "program": "our DFT code", "energy_above_hull_meV_per_atom": 0, "magnetic_order": "none"}, "run_times": {"this_property": ["Our DFT code, r²SCAN+U+rVV10 single point with density of states (18 atoms, 60 k-points, 540-point k-mesh for the density of states): 72 s on 16 vCPUs (Intel Xeon)."]}}